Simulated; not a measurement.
{"fragment": "TiBr", "formula": "TiBr", "face": "TiN(100)", "about": "Part of a network of reactions for the thermal atomic layer deposition of TiN on itself. The slab was cut from the crystal at rev-vdW-DF2's lattice (a = 4.230 Å), and is 6.4 Å thick, with its lowest 50% of atoms held and N and Ti outermost. In rev-vdW-DF2 it had the lowest surface energy of 6 endings with the film's own formula, of 6 low-index faces that aren't polar, each in its smallest cell. In rev-vdW-DF2's tests of this slab with Cl, CO and an adatom, a finer k-mesh than the energies' moved an energy of adsorption by up to 0.03 eV (1.4%), a wider cell (where the site was the same) by 0.010 eV (0.5%), and more held layers by 0.12 eV (6.2%), where the percentages are of those energies' mean size. Its low work function can bring the program's warning of density in the vacuum, but 7.5 Å more vacuum moved the energies of NH₃, NH₂ and Br by under 0.001 eV (0.1% of their binding). Vibrations are taken on a rigid slab, so by the reduced mass the stretch of a bond to one of its N, other than H's, can be a quarter or more too low.", "method": "Plane-wave PAW DFT. rev-vdW-DF2 made the structures and vibrations, from starts that learned potentials proposed, and r²SCAN+rVV10, optB88-vdW and RPBE are single points on those structures. optB88-vdW is close kin to rev-vdW-DF2, so their agreement shows little, and RPBE has no dispersion, so it binds large fragments too weakly. A star marks what is adsorbed. Each fragment is alone in its cell on a clean face, where a film that grows is crowded and rough. Energies are electronic, with no zero-point energy unless they say so. The slab is Ti48N48, with its lowest 48 atoms held, in a cell of 1.07 nm² by 25 Å, with a dipole correction. Its k-mesh is 2×2 shifted for structures and 3×3 for energies, which are extrapolated from a Gaussian smearing of 0.2 eV. Each energy had a search for lower electronic states. rev-vdW-DF2's also tested for a magnet, and the other methods have spin only where it found one. Free molecules and solids were relaxed in rev-vdW-DF2 too, in cells and meshes of their own, and each method has one cutoff for them and the slab. Atoms count as bonded within 1.22 times the sum of their covalent radii plus 0.1 Å, and hollows of different stacking aren't told apart. Wavenumbers are with the slab held still, so by the reduced mass the stretch of a bond to one of its atoms is too low, by up to about half where that atom is much the lighter.", "search": "The learned potential PET-MAD relaxed 40 starts, which were made by docking it at random sites. It then tried 16 changes to the lowest. Another learned potential relaxed 48 more starts. DFT relaxed 5 of the proposed structures.", "known_errors": ["Against 9 binding energies of H, O and small molecules on Ru, Rh and Ir, derived from measurements, the mean absolute error was 0.33 eV (29% of the mean size) in rev-vdW-DF2, 0.49 (43%) in r²SCAN+rVV10, 0.33 (29%) in optB88-vdW and 0.29 (25%) in RPBE. In rev-vdW-DF2, all of them were too strong. RPBE's error is mostly that of NH₃ and two alkanes, which it binds too weakly or not at all. In rev-vdW-DF2, 7 differences between them of over 0.2 eV (0.61 on average) were 25% off, and 100% had the right sign. So rev-vdW-DF2 missed our pass mark (0.2 eV and 25%, with differences under 50% off and 85% right in sign). Trends between faces are barely tested. No measured case had a halogen, a precursor or a large ligand, or was on Mo or a compound.", "In all 26 whole reactions that were checked against tabulated enthalpies (of metal halides, carbonyls and RuO₄), all four methods put the way from the gaseous precursor to the film too far uphill, by a mean 1.6 to 1.9 eV a molecule (47% to 57% of the mean size). Their spread doesn't show this error, and how it's shared among the steps is unknown.", "A random 75 early fragments were searched again, about three times as hard and from another seed. In rev-vdW-DF2 that found a state over 0.1 eV lower (3% of a mean formation energy) in 6 of them, by at most 0.8 eV. The larger ones among them had had about 50 to 65 starts on PET-MAD, where later ones have 112."], "formation_energy_eV": {"reaction": "Ti(solid) + HBr(g) → TiBr* + 0.5 H2(g)", "rev-vdW-DF2": -0.66, "r²SCAN+rVV10": -0.96, "optB88-vdW": -0.84, "RPBE": -0.17, "range": "0.79 eV, 120% of their mean size (0.30 eV without RPBE)", "signs": "agree"}, "in_rev-vdW-DF2": {"bonded": "Ti to 1 N and 4 Ti; Br to 1 Ti", "bonds_to_the_slab_Å": {"Ti1–N(s)": [1.86], "Ti1–Ti(s)": [2.89, 2.93, 2.93, 2.97], "Br2–Ti(s)": [2.89]}, "own_bonds_Å": {"Ti1–Br2": 2.48}, "bader_charge_e": 0.16, "bader_charges_e": {"Ti1": 0.83, "Br2": -0.68}, "work_function_eV": {"clean": 3.17, "with_it": 3.66}, "d_band_centre_of_the_bonded_atoms_when_clean_eV": 0.79, "moment_of_the_cell_μB": 1.32, "largest_move_of_a_slab_atom_Å": 0.13, "wavenumbers_cm-1": "41 60 75 86 242 340", "poses_and_their_eV_above_it_on_the_structures_mesh": [["Ti to 1 N and 4 Ti; Br to 1 Ti", 0.0], ["Ti to 2 N and 2 Ti", 0.03], ["Ti to 2 N and 2 Ti; Br to 1 Ti", 0.08], ["Ti to 1 N and 4 Ti", 0.08]], "structure_Å": "Ti1 0.00 0.00 1.85; Br2 2.23 0.44 2.83; Ti(s) -2.20 -0.44 -0.10; Ti(s) -0.47 2.14 -0.09; Ti(s) 2.13 0.42 -0.06; Ti(s) 0.39 -2.17 -0.09; N(s) -0.04 -0.01 -0.02"}, "run_times": ["a search for a fragment's poses with the learned potential PET-MAD (98 atoms): 154 s on 16 vCPUs (AMD EPYC).", "relaxations with a learned potential, and not DFT (98 atoms): 6 s on one shared H100.", "rev-vdW-DF2 relaxation of a slab, 6 runs (96 to 98 atoms): 72 to 611 s each on 16 vCPUs (AMD EPYC, Intel Xeon).", "rev-vdW-DF2 single point on a slab, with a search for lower electronic states, 4 runs (96 to 98 atoms): 53 to 539 s each on 16 vCPUs (AMD EPYC, Intel Xeon).", "r²SCAN+rVV10 single point on a slab, with a search for lower electronic states, 2 runs (96 to 98 atoms): 141 to 838 s each on 16 vCPUs (AMD EPYC).", "optB88-vdW single point on a slab, with a search for lower electronic states, 2 runs (96 to 98 atoms): 53 to 737 s each on 16 vCPUs (AMD EPYC, Intel Xeon).", "RPBE single point on a slab, with a search for lower electronic states, 2 runs (96 to 98 atoms): 125 to 480 s each on 16 vCPUs (Intel Xeon).", "rev-vdW-DF2 force constants of an adsorbate by finite differences in the DFT code (98 atoms): 302 s on 16 vCPUs (AMD EPYC)."]}